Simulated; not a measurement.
{"formula": "AlAsO4", "space_group": "I-4", "property": "lattice thermal conductivity", "of": {"temperature_K": 300}, "method": {"name": "the phonons' Boltzmann equation with three-phonon, four-phonon and isotope scattering, and wave-like tunnelling between branches, on forces from r²SCAN", "program": "The DFT code, and phono3py 4.13, with our own scripts for the force constants, the four-phonon rates and the isotopes' scattering", "known_error": "In our test of r²SCAN near 300 K on 44 crystals that are bonded in three dimensions, it lay typically 13% above single crystals' measured values and 50% above polycrystals', and one in ten was off by a factor of 2. Our first tests had four-phonon rates from the quartic constants alone. With this record's method, on r²SCAN's or r²SCAN+rVV10's forces from the DFT code, 68 crystals' conductivities near 300 K lay a median of 12% above their measured values, and missed them by a factor of 1.3 on average. Most of those have no molecular ion."}, "notes": ["The crystal is taken as perfectly ordered, and any mixing of its elements on one kind of site, as in a solid solution, would usually lower the conductivity, and greatly if their masses differ widely.", "The conductivity is a mean over directions, for the perfect lattice as it is at 0 K, whether or not that survives to this temperature.", "The force constants were fitted to the forces in 244 randomly displaced supercells, with Born charges found by perturbation theory with r²SCAN.", "The strongest bonds set the cubic forces' share, which says little of a loosely held atom.", "The carriers' medians are weighted by the heat that each mode carries, and that of the free path needn't be the product of the other two. These medians follow whichever modes still carry the heat, so more scattering can raise them.", "Branches are counted from the lowest at each wavevector.", "The phonons' mesh has 2,178 wavevectors, and a listed mode's share of the heat is that of all its equivalent wavevectors together. The modes nearest Γ also stand for the longer waves that the mesh misses, so their shares, and those of the lowest frequencies, depend on the mesh.", "Tunnelling between branches is in the conductivity, and is left out of the shares of the heat and of the medians.", "The grains' walls are taken to scatter every phonon. The values by axis within one grain have the bulk crystal's tunnelling.", "Wavevectors q are in the reciprocal axes of the conventional cell.", "The remaining notes are on the crystal's structure and ground state.", "A real form can lie above another if it is made at high pressure or temperature. DFT can also misrank two forms, as r²SCAN puts rutile above anatase, and hcp Co above bcc.", "The gap in r²SCAN is typically 20 to 30% too narrow, by our tests."], "caution": "The crystal's structure or ground state is in some doubt; see the notes after the results.", "values": {"conductivity_W_per_m_K": 14, "conductivity_by_axis_W_per_m_K": {"a": 16, "b": 16, "c": 9.8}, "isotopically_pure_conductivity_W_per_m_K": 14, "conductivity_in_100_nm_grains_W_per_m_K": 10, "conductivity_by_axis_within_one_100_nm_grain_W_per_m_K": {"a": 12, "b": 12, "c": 6.7}, "frequency_below_which_heat_is_carried_in_100_nm_grains_cm-1": {"50%": 82, "90%": 183}, "percent_of_heat_by_the_lowest_three_branches_in_100_nm_grains": 87, "lattice_thermal_diffusivity_mm2_per_s": 8.3, "isochoric_heat_capacity_MJ_per_m3_K": 1.7, "heat_carriers": {"median_free_path_nm": null, "median_speed_km_per_s": 3.6, "median_lifetime_ps": null, "percent_of_heat_capacity_that_carries_half_the_heat": null}, "frequency_below_which_heat_is_carried_cm-1": {"50%": 72, "90%": 155}, "percent_of_heat_by_frequency_cm-1": {"0 to 25": 6, "25 to 50": 20, "50 to 75": 26, "75 to 100": 18, "100 to 125": 11, "125 to 150": 7, "150 to 175": 2, "175 to 200": 2, "200 to 225": 1, "225 to 250": 1, "over 250": 5}, "percent_of_heat_by_branch": {"1": 25, "2": 38, "3": 28, "4": 2, "5": 2, "6": 2, "7 to 18": 4}, "modes_that_carry_the_most_heat": [{"branch": 3, "at": "q = (1/11, 0, 0)", "equivalent_wavevectors": 4, "frequency_cm-1": 28, "speed_km_per_s": 4.6, "lifetime_ps": null, "percent_of_heat": null}, {"branch": 2, "at": "q = (1/11, 0, 1/9)", "equivalent_wavevectors": 8, "frequency_cm-1": 21, "speed_km_per_s": 2.8, "lifetime_ps": null, "percent_of_heat": null}, {"branch": 3, "at": "q = (1/11, 0, 1/9)", "equivalent_wavevectors": 8, "frequency_cm-1": 35, "speed_km_per_s": 4.7, "lifetime_ps": null, "percent_of_heat": null}, {"branch": 2, "at": "q = (1/11, 0, 0)", "equivalent_wavevectors": 4, "frequency_cm-1": 16, "speed_km_per_s": 2.7, "lifetime_ps": null, "percent_of_heat": null}, {"branch": 3, "at": "q = (0, 0, 1/9)", "equivalent_wavevectors": 2, "frequency_cm-1": 21, "speed_km_per_s": 4.4, "lifetime_ps": null, "percent_of_heat": null}, {"branch": 2, "at": "q = (1/11, 1/11, 1/9)", "equivalent_wavevectors": 8, "frequency_cm-1": 32, "speed_km_per_s": 3.4, "lifetime_ps": null, "percent_of_heat": null}, {"branch": 2, "at": "q = (1/11, 1/11, 0)", "equivalent_wavevectors": 4, "frequency_cm-1": 29, "speed_km_per_s": 3.6, "lifetime_ps": null, "percent_of_heat": null}, {"branch": 3, "at": "q = (1/11, 1/11, 0)", "equivalent_wavevectors": 4, "frequency_cm-1": 30, "speed_km_per_s": 3.9, "lifetime_ps": null, "percent_of_heat": null}], "heat_capacity_weighted_anharmonic_linewidth_percent_of_frequency": 1.5, "cubic_forces_at_classical_thermal_displacements_percent_of_harmonic": 14, "four_phonon_percent_of_heat_carrying_phonons_scattering": 6, "tunnelling_percent_of_conductivity": 1}, "structure": {"cell": {"a": 5.088, "c": 7.556}, "sites": [["Al", "2a", 0, 0, 0], ["As", "2c", 0, 0.5, 0.25], ["O", "8g", 0.1268, 0.2587, 0.126]], "relaxed_in": "r²SCAN", "starting_structure": "a calculated one from the Materials Project"}, "ground_state": {"method": "r²SCAN", "program": "dft", "energy_above_hull_meV_per_atom": 13, "magnetic_order": "none"}, "notes_on_the_results": {"notes": ["The isotopes' scattering is by Tamura's formula, with each atom's density of modes from our own sum over 55,555 wavevectors, in place of phono3py's widths.", "The four-phonon rates are our own sum of the golden rule. Beside the quartic constants, their amplitude has the cubic ones in second order, which cancel much of the quartic term where stiff bonds swing.", "Resonances, which the three-phonon rates already count, are subtracted from the four-phonon ones, and a rate that then falls below zero is set to zero.", "In a piezoelectric crystal single modes' lifetimes are sensitive to the dynamical quadrupoles, which are left out. So the listed modes have no lifetimes or shares of the heat, and only the speed is given for the carriers.", "The conductivity would be 7% higher without four-phonon scattering, and 3% lower in the relaxation-time approximation.", "Our own correction for the longest sound waves, which phono3py's mesh samples poorly, gives 5% of the conductivity.", "By the fitted force constants, the lowest optical mode at Γ is 141 cm⁻¹, with 97% of its kinetic energy on O; and the lowest mode of the waves that double the cell, at the zone-boundary point q = (0, 0, 1), is 37 cm⁻¹, with 66% of its kinetic energy on O and 25% on As. Under 40 cm⁻¹ the fit can be off by tens of cm⁻¹, and can hide a weak instability.", "A separate calculation of its harmonic spectrum, by frozen waves, found no imaginary mode at its own wavevectors.", "The remaining notes are on the crystal's structure and ground state.", "The crystal lies 13 meV per atom above another structure of this formula, a measured one (COD 9008401) in space group P3_221."]}, "run_times": {"this_property": ["Drawing of randomly displaced supercells: 2 s on 4 vCPUs (AMD EPYC).", "r²SCAN single point, 248 runs: from 5 s (18 atoms, 12 k-points) to 20 s (30 atoms, 12 k-points) on 4 vCPUs (AMD EPYC), summing to 38 min.", "r²SCAN DFPT permittivity and Born charges with their ground state (6 atoms, 5×5×5 k-mesh, further k-points of its own for the field's response): 10 s on 4 vCPUs (AMD EPYC).", "phono3py and our own script, phonon Boltzmann transport with three-phonon scattering and randomly sampled four-phonon processes, after a fit of force constants to given forces (6 atoms, 2,178 three-phonon q-points): 13 min on 16 vCPUs (AMD EPYC).", "Together these used 6.1 vCPU-hours."]}}